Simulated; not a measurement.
{"formula": "Y2Pd3Zn5", "space_group": "C2/c", "property": "plasma frequency and Fermi velocity", "method": {"name": "r²SCAN", "program": "The DFT code and BoltzTraP2 26.3.1", "known_error": "In our tests on 28 metals, its plasma frequencies missed the measured ones by 13% in the median and were mostly too high, most of all in the magnets Fe and FeSn, at 1.7 and 2.6 times the measured."}, "notes": ["BoltzTraP2 interpolated the bands from 1370 irreducible k-points. The sums over the Fermi surface are at 300 K, without spin–orbit coupling. The plasma frequency is Drude's, unscreened. All electrons are taken to have one mean free path λ, which isn't calculated. Correlations that make electrons heavier are left out."], "caution": "The crystal's structure or ground state is in some doubt; see the notes after the results.", "values": {"plasma_frequency_eV": 2.89, "rms_fermi_velocity_1e5_m_per_s": 3.88, "resistivity_times_mean_free_path_1e-16_ohm_m2": 24.5, "lowest_plasma_frequency_eV": 2.58, "highest_plasma_frequency_eV": 3.33, "resistivity_times_mean_free_path_along_best_axis_1e-16_ohm_m2": 19.2, "resistivity_times_mean_free_path_along_worst_axis_1e-16_ohm_m2": 29.6}, "structure": {"cell": {"a": 13.691, "b": 9.915, "c": 5.468, "beta": 107.52}, "sites": [["Y", "8f", 0.1488, 0.214, 0.1717], ["Pd", "4e", 0, 0.4696, 0.25], ["Pd", "8f", 0.1603, 0.0863, 0.6507], ["Zn", "4e", 0, -0.0143, 0.25], ["Zn", "8f", 0.075, 0.3135, 0.6263], ["Zn", "8f", 0.1881, 0.4993, 0.9854]], "relaxed_in": "r²SCAN", "starting_structure": "a calculated one from the Alexandria database"}, "ground_state": {"method": "r²SCAN", "program": "dft", "energy_above_hull_meV_per_atom": 54, "magnetic_order": "none"}, "notes_on_the_results": {"notes": ["The plasma frequency is 3.33 eV at 7° from the normal to the bc plane, 2.72 along b and 2.58 at 7° from c, with a root mean square of 2.89. On their own k-mesh, these sums have 0.38 states per eV and atom at the Fermi level.", "The resistivity times λ is 19.2 × 10⁻¹⁶ Ω m² at 8° from a, 27.5 along b and 29.6 at 8° from the normal to the ab plane, with a harmonic mean of 24.5.", "The remaining notes are on the crystal's structure and ground state.", "The crystal's relaxation moved far from the starting structure."]}, "run_times": {"this_property": ["r²SCAN single point with band energies, 8 runs (20 atoms, 135 k-points): from 42 s (bands at 76 k-points) to 2.3 min (bands at 320 k-points) on 16 vCPUs (Intel Xeon), summing to 11 min.", "BoltzTraP2, band interpolation and Boltzmann transport, 4 runs (20 atoms): from 2 s (7 bands, 76 irreducible k-points) to 8 s (8 bands, 1,370 irreducible k-points) on 4 vCPUs (Intel Xeon), summing to 15 s.", "Together these used 3.0 vCPU-hours."]}}